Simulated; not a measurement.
{"formula": "CaAl2O4", "space_group": "Pnma", "property": "a calculation that gave no result", "of": {"calculation": "a search for hops corrected by DFT", "settings": {"ion": "Ca", "by": "interstitial", "directions": 3}}, "method": {"name": "a search for hops corrected by DFT, for the crystal as relaxed in r²SCAN", "program": "UPET 0.3.1, and the DFT code"}, "notes": ["The remaining notes are on the crystal's structure and ground state.", "The measured crystal that matches it was made under high pressure, and may be only metastable at normal pressure.", "A real form can lie above another if it is made at high pressure or temperature. DFT can also misrank two forms, as r²SCAN puts rutile above anatase, and hcp Co above bcc.", "The gap in r²SCAN is typically 20 to 30% too narrow, by our tests."], "caution": "The crystal's structure or ground state is in some doubt; see the notes after the results.", "structure": {"cell": {"a": 8.907, "b": 2.867, "c": 10.314}, "sites": [["Ca", "4c", 0.2421, 0.25, 0.1559], ["Al", "4c", 0.0617, 0.25, 0.3891], ["Al", "4c", 0.0814, 0.25, 0.8973], ["O", "4c", 0.0774, 0.25, 0.5719], ["O", "4c", 0.2968, 0.25, 0.8466], ["O", "4c", 0.3857, 0.25, 0.5196], ["O", "4c", 0.4738, 0.25, 0.2845]], "relaxed_in": "r²SCAN", "starting_structure": "a measured one from the Crystallography Open Database"}, "ground_state": {"method": "r²SCAN", "program": "dft", "energy_above_hull_meV_per_atom": 32, "magnetic_order": "none"}, "notes_on_the_results": {"notes": ["No barrier is given for interstitial Ca in all three directions, since DFT didn't settle the saddle in 10 steps from the learned potential's structure. The search ran in the learned potential PET-MAD, in a supercell of 84 atoms that repeats every 8.6 Å, with the crystal's lattice held. The interstitial is made by adding Ca²⁺, against a uniform background charge. As the potential relaxes it in this supercell, without DFT, the interstitial can rest in several forms. The lowest turned up only along one of the paths, and is at (0.12, 0.18, 0.42), with 4 O at 2.02 to 2.24 Å, 2 more O at 2.39 to 2.45 Å and 2 Al at 2.45 to 2.77 Å (2 atoms of Al have moved up to 1.9 Å). Form A, which is 1.01 eV higher, is at (0.22, 0.75, 0.49), with 5 O at 1.97 to 2.14 Å, 4 Al at 2.47 to 2.81 Å and 1 Ca at 2.31 Å. Form B, which is 2.57 eV higher, is at (0.08, 0.75, 0.24), with 4 O at 1.99 to 2.21 Å, 1 more O at 2.36 Å, 3 Al at 2.43 to 2.52 Å and 2 Ca at 2.45 Å. Form C, which is 3.45 eV higher, is at (0.08, 0.25, 0.77), with 4 O at 1.98 to 2.18 Å and 1 Al at 2.26 Å. In r²SCAN, the form that turned up along a path is the lowest, and form C is 3.49 eV higher. Energies are counted from the interstitial's lowest form, and the potential's values, in the same supercell, are in brackets. Those values, all of the potential's other figures below and the lengths of the hops come from structures that the potential relaxed and DFT didn't. The interstitial's hops calculated in r²SCAN are one from form A to form B, in which 2 atoms move together, by 2.18 and 1.75 Å, with its saddle at 2.93 eV (2.73); one from form A to form C, in which 2 atoms move, but not in step, by 3.34 and 1.75 Å, at 3.59 eV (3.51); one from form B to form C, of 3.00 Å in the ac plane, at 3.70 eV (3.51); one from form A to form C, of 3.75 Å in the ac plane, at 3.73 eV (3.48). DFT's steps broke off before they had settled the saddle at 3.70 eV, so that energy is only the last step's, and is no result. The potential's own energies, on structures that it relaxed and DFT didn't, give 3.51 eV in this supercell. Taken as they stand, DFT's give a path in all three directions at 3.73 eV. That figure comes from a run that broke down, so it is no result. Within one search, any second potential only recalculates the energies, with no atom moved, and its figures aren't given here.", "The remaining notes are on the crystal's structure and ground state.", "The crystal lies 32 meV per atom above another structure of this formula, one from the Materials Project in space group P2_1/m."]}, "run_times": {"this_calculation": ["The learned potential PET-MAD, relaxations and nudged elastic bands for an interstitial's hops, then single points of the smaller cell in PET-OMat (85 atoms, at least 26 paths, minima and saddles relaxed again with 169 atoms): 4.9 h on 16 vCPUs (Intel Xeon).", "The learned potential PET-MAD, finite-difference Hessian to precondition DFT's steps, 6 runs (85 atoms): 70 to 91 s each on 4 vCPUs (Intel Xeon), summing to 8.1 min.", "r²SCAN single point, 27 runs (85 atoms, 1 k-point, charged cell): 10 to 18 s each on 4 vCPUs (AMD EPYC), summing to 7.3 min.", "Together these used 80 vCPU-hours."]}}